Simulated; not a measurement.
{"series": "Capture at the (-1/-2) level of O_N in wurtzite AlN, alone and with a neighbouring defect", "what_changes": "the neighbour", "about": "These values are gathered from the members' own records, and the series may have further members that aren't given here. A pair of members is compared in the methods that have both. The methods disagree on it if two put it in opposite orders, each by more than any stated margin, and it's otherwise too close to tell if one is within that margin. Signs are counted likewise. A percentage is null where the mean size is within the margin. Agreement between methods doesn't show that they're right.", "quantities": [{"quantity": "the level above the valence band, in eV", "methods_and_checks": ["DFT, in supercells of 120 to 224 sites, with the screened hybrid HSE06, r²SCAN with 1/ε∞ of exact exchange (DD-r²SCAN), the middle-range hybrid HISS and plain r²SCAN. Each has its own band edges and its own curves, along the line between the two charges' minima. A small v is a vacancy. HSE06's levels passed their lab check, missing 55 measured ones, mostly in Si, Ge and GaN, by 0.13 eV on average (10% of the gap), while HISS's and r²SCAN's failed it. HSE06's differences within a host missed by 0.14 eV, nearly their own mean size, its only three in oxides were about 0.4 eV too shallow, and no gate oxide or silicon nitride was checked."], "members": [{"member": "O_N–v_Al", "note": "Its own record has further notes.", "HSE06": 2.41, "DD-r²SCAN": 2.97, "HISS": 2.92, "r²SCAN": 1.93}, {"member": "O_N–v_N", "note": "Its own record has further notes.", "HSE06": 5.15, "DD-r²SCAN": 5.82, "HISS": 5.77, "r²SCAN": 4.66}, {"member": "C_N–O_N", "note": "-1 is never the stable charge. Its own record has further notes. It's outside the gap in r²SCAN.", "HSE06": 5.47, "DD-r²SCAN": 6.15, "HISS": 6.08, "r²SCAN": 5.04}, {"member": "O_N–O_N", "note": "-1 is never the stable charge. Its own record has further notes. In O_N–O_N(-1), O has left its site. In O_N–O_N(-2), O has left its site. It's outside the gap in r²SCAN.", "HSE06": 5.42, "DD-r²SCAN": 6.08, "HISS": 6.04, "r²SCAN": 4.94}], "agreement": {"margin": 0.03, "all methods": {"on_each_member's_sign": {"agree": 4, "disagree": 0}, "on_each_pair's_order": {"agree": 6, "disagree": 0}}, "DD-r²SCAN against HSE06": {"on_each_member's_sign": {"agree": 4, "disagree": 0}, "on_each_pair's_order": {"agree": 6, "disagree": 0}, "mean_difference": 0.643, "mean_absolute_difference_as_percent_of_the_mean_size": 13.9, "mean_absolute_difference_in_changes_between_members_as_percent_of_their_mean_size": 3.9}, "HISS against HSE06": {"on_each_member's_sign": {"agree": 4, "disagree": 0}, "on_each_pair's_order": {"agree": 6, "disagree": 0}, "mean_difference": 0.59, "mean_absolute_difference_as_percent_of_the_mean_size": 12.8, "mean_absolute_difference_in_changes_between_members_as_percent_of_their_mean_size": 3.6}, "r²SCAN against HSE06": {"on_each_member's_sign": {"agree": 4, "disagree": 0}, "on_each_pair's_order": {"agree": 6, "disagree": 0}, "mean_difference": -0.47, "mean_absolute_difference_as_percent_of_the_mean_size": 10.2, "mean_absolute_difference_in_changes_between_members_as_percent_of_their_mean_size": 1.9}}}, {"quantity": "the mean of the two charges' relaxation energies, in eV", "methods_and_checks": ["DFT, in supercells of 120 to 224 sites, with the screened hybrid HSE06, r²SCAN with 1/ε∞ of exact exchange (DD-r²SCAN), the middle-range hybrid HISS and plain r²SCAN. Each has its own band edges and its own curves, along the line between the two charges' minima. A small v is a vacancy. These missed their lab check: 20 in HSE06, mostly in GaN, were too large by 0.17 eV on average (53% of their mean), as an offset and not a factor, though changes within a host were good to 28%."], "members": [{"member": "O_N–v_Al", "note": "Its own record has further notes.", "HSE06": 0.75, "DD-r²SCAN": 0.85, "HISS": 0.91, "r²SCAN": 0.57}, {"member": "O_N–v_N", "note": "Its own record has further notes.", "HSE06": 0.69, "DD-r²SCAN": 0.74, "HISS": 0.76, "r²SCAN": 0.69}, {"member": "C_N–O_N", "note": "-1 is never the stable charge. Its own record has further notes.", "HSE06": 1.34, "DD-r²SCAN": 1.43, "HISS": 1.5, "r²SCAN": 1.28}, {"member": "O_N–O_N", "note": "-1 is never the stable charge. Its own record has further notes. In O_N–O_N(-1), O has left its site. In O_N–O_N(-2), O has left its site.", "HSE06": 1.07, "DD-r²SCAN": 1.14, "HISS": 1.18, "r²SCAN": 1.05}], "agreement": {"margin": 0.03, "all methods": {"on_each_member's_sign": {"agree": 4, "disagree": 0}, "on_each_pair's_order": {"agree": 5, "disagree": 1}}, "DD-r²SCAN against HSE06": {"on_each_member's_sign": {"agree": 4, "disagree": 0}, "on_each_pair's_order": {"agree": 6, "disagree": 0}, "mean_difference": 0.0775, "mean_absolute_difference_as_percent_of_the_mean_size": 8.1, "mean_absolute_difference_in_changes_between_members_as_percent_of_their_mean_size": 7.5}, "HISS against HSE06": {"on_each_member's_sign": {"agree": 4, "disagree": 0}, "on_each_pair's_order": {"agree": 6, "disagree": 0}, "mean_difference": 0.125, "mean_absolute_difference_as_percent_of_the_mean_size": 13.0, "mean_absolute_difference_in_changes_between_members_as_percent_of_their_mean_size": 14.1}, "r²SCAN against HSE06": {"on_each_member's_sign": {"agree": 4, "disagree": 0}, "on_each_pair's_order": {"agree": 5, "disagree": 1}, "mean_difference": -0.065, "mean_absolute_difference_as_percent_of_the_mean_size": 6.8, "mean_absolute_difference_in_changes_between_members_as_percent_of_their_mean_size": 25.6}}}, {"quantity": "the classical barrier to capturing an electron, in eV, where the level is in the gap and the curves give one under 2.5", "methods_and_checks": ["DFT, in supercells of 120 to 224 sites, with the screened hybrid HSE06, r²SCAN with 1/ε∞ of exact exchange (DD-r²SCAN), the middle-range hybrid HISS and plain r²SCAN. Each has its own band edges and its own curves, along the line between the two charges' minima. A small v is a vacancy. These missed their lab check: half of 16 in HSE06 were 0.12 to 2.3 eV where the measured activation energy is under 0.09, so a high one doesn't show that the real capture is slow."], "members": [{"member": "O_N–v_Al", "note": "Its own record has further notes."}, {"member": "O_N–v_N", "note": "Its own record has further notes.", "HSE06": 0.02, "DD-r²SCAN": 0.0, "HISS": 0.0, "r²SCAN": 0.07}, {"member": "C_N–O_N", "note": "-1 is never the stable charge. Its own record has further notes."}, {"member": "O_N–O_N", "note": "-1 is never the stable charge. Its own record has further notes. In O_N–O_N(-1), O has left its site. In O_N–O_N(-2), O has left its site."}]}]}